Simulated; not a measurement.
{"formula": "Sr3CaIrO6", "space_group": "R-3c", "property": "phonon spectrum", "method": {"name": "harmonic phonons by finite displacements in r²SCAN", "program": "The DFT code for the forces and phonopy 4.13 for the interpolation, with our own scripts for the force constants and sums", "known_error": "In our tests of r²SCAN on magnetic insulators, mostly with a U, the highest optical frequency at Γ, without any longitudinal shift, was typically 1% from the measured one and at worst 35% (17 crystals), and the entropy, which lacks the spins' part, up to 22% too low (4)."}, "notes": ["The force constants are from frozen waves at 6 distinct wavevectors, on a superlattice that is at least 13 Å across.", "The k-mesh stands for a supercell 38 Å across, and not the 48 or more that we aim at in a metal, to keep within our limits on one calculation's memory and time.", "Its magnetic state has less symmetry than its space group, as has any distortion that comes with it, which can split modes, and where it makes two kinds of one named point, the softer is listed.", "The sums over the modes are given whether or not the crystal survives to each temperature, and leave out anharmonicity, thermal expansion and the spins' part.", "An instability between the calculated wavevectors could be missed, as could a weak one to a uniform strain.", "The Debye temperature is that of a Debye spectrum with the same mean frequency, and can lie far from the usual one, which rests on the sound waves.", "The dispersion's lines are in the reciprocal axes of the conventional cell, and run from Γ up to the wave that doubles the primitive cell. A point with * is interpolated, which is least sure for the lowest branches, and can make a real mode imaginary. The moments make some equivalent directions unlike. Each line is only one of those, and its indices don't say which. Without the LO–TO splitting, its longitudinal modes may be too low at ζ = 0, and any interpolated point is less sure.", "Wavevectors q are in the reciprocal axes of the conventional cell.", "The values leave out spin–orbit coupling.", "The remaining notes are on the crystal's structure and ground state.", "The magnetic orders were compared without spin–orbit coupling, which is strong on Ir, and can change which is lowest.", "r²SCAN can choose the wrong magnetic order, or give one to a crystal that really has none."], "caution": "Some of these results are doubtful; see the notes after them.", "values": {"has_imaginary_modes": false, "highest_frequency_cm-1": 614, "optical_frequencies_at_gamma_cm-1": [112, 114, 114, 116, 117, 119, 121, 125, 125, 127, 130, 139, 146, 150, 151, 154, 157, 158, 172, 179, 184, 191, 203, 205, 218, 230, 231, 254, 255, 256, 260, 294, 295, 303, 308, 312, 313, 335, 337, 338, 343, 364, 368, 373, 375, 385, 400, 408, 409, 430, 464, 474, 477, 479, 489, 503, 510, 521, 529, 529, 542, 545, 614], "frequencies_at_zone_boundary_cm-1": {"q = (1/2, 0, 1/2)": [64, 69, 76, 77, 112, 112, 117, 118, 126, 128, 130, 131, 133, 134, 137, 139, 143, 143, 148, 149, 171, 173, 180, 181, 196, 198, 208, 209, 212, 212, 266, 268, 274, 277, 279, 284, 291, 294, 326, 326, 328, 332, 344, 355, 358, 358, 385, 389, 393, 394, 395, 403, 445, 450, 470, 472, 487, 493, 503, 504, 523, 524, 531, 535, 590, 596], "q = (0, 1/2, 1)": [80, 88, 91, 95, 99, 101, 107, 116, 118, 124, 129, 130, 134, 135, 142, 142, 150, 153, 154, 160, 166, 167, 172, 182, 183, 183, 199, 210, 216, 233, 238, 255, 261, 274, 285, 297, 300, 305, 310, 329, 331, 347, 351, 357, 357, 360, 373, 377, 395, 398, 400, 408, 434, 450, 460, 477, 482, 484, 496, 519, 524, 530, 539, 544, 577, 601], "q = (0, 0, 3/2)": [101, 101, 103, 103, 109, 109, 119, 119, 119, 119, 126, 126, 131, 131, 132, 132, 156, 156, 158, 158, 164, 164, 172, 172, 183, 183, 205, 205, 211, 211, 253, 253, 267, 267, 282, 282, 300, 300, 333, 333, 336, 336, 349, 349, 360, 360, 381, 381, 393, 393, 395, 395, 445, 445, 465, 465, 493, 493, 506, 506, 536, 536, 560, 560, 571, 571]}, "dispersion_cm-1": {"(ζ, 0, 0)": {"ζ = 0": [0, 0, 0, 112, 114, 114, 115, 117, 119, 121, 125, 125, 127, 130, 139, 146, 150, 151, 154, 157, 158, 172, 179, 184, 191, 203, 205, 218, 230, 231, 254, 255, 256, 260, 294, 295, 303, 308, 312, 313, 335, 337, 338, 343, 364, 368, 373, 375, 385, 400, 408, 409, 430, 464, 474, 477, 479, 489, 503, 510, 521, 529, 529, 542, 545, 614], "ζ = 3/4*": [81, 84, 89, 93, 111, 112, 113, 116, 119, 122, 124, 127, 130, 135, 142, 144, 148, 151, 153, 161, 169, 175, 177, 178, 180, 194, 201, 204, 224, 229, 238, 250, 260, 268, 285, 297, 298, 305, 317, 328, 337, 339, 351, 352, 356, 368, 373, 383, 390, 394, 402, 406, 434, 448, 475, 478, 486, 496, 503, 509, 517, 518, 551, 558, 572, 592], "ζ = 3/2": [80, 88, 91, 95, 99, 101, 107, 116, 118, 124, 129, 130, 134, 135, 142, 142, 150, 153, 154, 160, 166, 167, 172, 182, 183, 183, 199, 210, 216, 233, 238, 255, 261, 274, 285, 297, 300, 305, 310, 329, 331, 347, 351, 357, 357, 360, 373, 377, 395, 398, 400, 408, 434, 450, 460, 477, 482, 484, 496, 519, 524, 530, 539, 544, 577, 601]}, "(ζ, ζ, 0)": {"ζ = 0": [0, 0, 0, 112, 114, 114, 115, 117, 119, 121, 125, 125, 127, 130, 139, 146, 150, 151, 154, 157, 158, 172, 179, 184, 191, 203, 205, 218, 230, 231, 254, 255, 256, 260, 294, 295, 303, 308, 312, 313, 335, 337, 338, 343, 364, 368, 373, 375, 385, 400, 408, 409, 430, 464, 474, 477, 479, 489, 503, 510, 521, 529, 529, 542, 545, 614], "ζ = 1/3*": [61, 69, 94, 100, 101, 107, 111, 114, 118, 125, 125, 128, 134, 134, 136, 142, 147, 155, 156, 162, 166, 172, 180, 181, 188, 190, 203, 206, 224, 232, 243, 252, 260, 271, 283, 294, 299, 306, 315, 326, 335, 340, 342, 354, 359, 366, 374, 381, 388, 398, 401, 407, 434, 453, 472, 482, 488, 493, 497, 504, 513, 528, 545, 559, 562, 603], "ζ = 1/2": [83, 88, 96, 97, 97, 101, 105, 111, 119, 122, 130, 130, 135, 137, 143, 146, 153, 153, 157, 161, 165, 169, 173, 181, 184, 185, 203, 209, 220, 233, 239, 251, 261, 277, 279, 292, 300, 307, 312, 333, 336, 341, 347, 352, 355, 367, 375, 383, 390, 394, 399, 409, 434, 449, 471, 484, 486, 491, 496, 508, 510, 527, 554, 562, 566, 597]}, "(0, 0, ζ)": {"ζ = 0": [0, 0, 0, 112, 114, 114, 115, 117, 119, 121, 125, 125, 127, 130, 139, 146, 150, 151, 154, 157, 158, 172, 179, 184, 191, 203, 205, 218, 230, 231, 254, 255, 256, 260, 294, 295, 303, 308, 312, 313, 335, 337, 338, 343, 364, 368, 373, 375, 385, 400, 408, 409, 430, 464, 474, 477, 479, 489, 503, 510, 521, 529, 529, 542, 545, 614], "ζ = 3/4*": [69, 69, 101, 104, 106, 107, 111, 111, 117, 120, 120, 126, 137, 138, 141, 147, 149, 151, 157, 158, 168, 174, 175, 179, 179, 199, 205, 208, 214, 217, 255, 260, 262, 278, 280, 293, 293, 304, 321, 321, 339, 341, 346, 351, 354, 362, 381, 391, 392, 394, 403, 404, 439, 445, 467, 482, 490, 491, 504, 510, 514, 517, 531, 572, 574, 592], "ζ = 3/2": [101, 101, 103, 103, 109, 109, 119, 119, 119, 119, 126, 126, 131, 131, 132, 132, 156, 156, 158, 158, 164, 164, 172, 172, 183, 183, 205, 205, 211, 211, 253, 253, 267, 267, 282, 282, 300, 300, 333, 333, 336, 336, 349, 349, 360, 360, 381, 381, 393, 393, 395, 395, 445, 445, 465, 465, 493, 493, 506, 506, 536, 536, 560, 560, 571, 571]}}, "density_of_states": {"bin_width_cm-1": 40, "percent_of_modes": [0, 2, 11, 16, 10, 6, 6, 7, 9, 9, 3, 5, 8, 5, 3, 1]}, "mean_frequency_cm-1": 285, "mean_frequency_by_element_cm-1": {"Sr": 140, "Ca": 254, "Ir": 188, "O": 378}, "debye_temperature_of_the_mean_frequency_K": 546, "widest_gap_cm-1": 21, "branch_groups": [{"branches": 52, "range_cm-1": [0, 409], "kinetic_energy_percent": {"O": 44, "Sr": 34, "Ca": 11, "Ir": 10}}, {"branches": 14, "range_cm-1": [430, 614], "kinetic_energy_percent": {"O": 94}}], "zero_point_energy_meV_per_atom": 52.9, "vibrational_free_energy_meV_per_atom": {"50 K": 53, "100 K": 51, "200 K": 40, "298 K": 20, "600 K": -80, "1000 K": -270}, "vibrational_entropy_J_per_K_mol_atoms": {"50 K": 1.5, "100 K": 6.0, "200 K": 15.5, "298 K": 23.2, "600 K": 39.0, "1000 K": 51.4}, "isochoric_heat_capacity_J_per_K_mol_atoms": {"50 K": 3.7, "100 K": 9.9, "200 K": 17.5, "298 K": 20.9, "600 K": 23.8, "1000 K": 24.5}, "isochoric_specific_heat_at_298_K_J_per_g_K": 0.388, "mean_on_site_force_constant_N_per_m": {"Sr": 111, "Ca": 170, "Ir": 596, "O": 149}, "rms_displacement_along_one_axis_at_298_K_Å": {"Sr": 0.077, "Ca": 0.074, "Ir": 0.056, "O": 0.083}, "rms_displacement_along_one_axis_at_0_K_Å": {"Sr": 0.039, "Ca": 0.044, "Ir": 0.026, "O": 0.057}, "rms_displacement_by_axis_at_298_K_Å": {"Sr": {"c": 0.075, "perpendicular to c": 0.078}, "Ca": {"c": 0.064, "perpendicular to c": 0.078}, "Ir": {"c": 0.052, "perpendicular to c": 0.058}, "O": {"c": 0.077, "perpendicular to c": 0.087}}}, "structure": {"cell": {"a": 9.743, "c": 11.459}, "sites": [["Sr", "18e", 0.3639, 0, 0.25], ["Ca", "6a", 0, 0, 0.25], ["Ir", "6b", 0, 0, 0], ["O", "36f", 0.0239, 0.1798, 0.3946]], "relaxed_in": "r²SCAN", "starting_structure": "a calculated one from the Materials Project"}, "ground_state": {"method": "r²SCAN", "program": "dft", "energy_above_hull_meV_per_atom": 0, "magnetic_order": "ferromagnetic"}, "notes_on_the_results": {"notes": ["With so small a gap the electrons are smeared by 0.15 eV, as a metal's are, which can put some of them across it.", "The band gap in r²SCAN is too small for Born charges, so the LO–TO splitting is left out near Γ, and the top of each band of modes may be too low. So may the highest frequency, and any gap between the bands may be too wide or not be real.", "The zone's boundary is listed only where a wave doubles the cell. The softest mode there has 47% of its kinetic energy on Sr, 30% on Ir and 16% on O, and moves the atoms mostly perpendicular to c.", "The forces are those of its calculated ferromagnetic order at 0 K.", "The remaining notes are on the crystal's structure and ground state.", "A distortion to a lower symmetry strains the crystal by up to 0.8% and shifts atoms by up to 0.03 Å, which is averaged out in the structure that is given.", "Without a U, the gap in r²SCAN of a compound with moments on an open d shell can be several times too narrow."]}, "run_times": {"this_property": ["r²SCAN single point, 161 runs (spin-polarised): from 32 s (22 atoms, 128 k-points) to 3.2 min (44 atoms, 4×4×4 k-mesh) on 16 vCPUs, summing to 5.5 h.", "phonopy, phonon spectrum and thermal properties from given force constants (22 atoms): 2 s on 4 vCPUs (Intel Xeon).", "phonopy, phonon density of states from given force constants (22 atoms): 2 s on 4 vCPUs (Intel Xeon).", "phonopy, phonon dispersion from given force constants (22 atoms): 1 s on 4 vCPUs (Intel Xeon).", "Together these used 88 vCPU-hours."]}}